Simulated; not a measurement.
{"formula": "Zr4Bi2Sb", "space_group": "I-42d", "property": "electric field gradients and quadrupole couplings", "method": {"name": "r²SCAN", "program": "dft", "known_error": "In our tests on 74 crystals, 83 quadrupole couplings of various elements lay typically 10% from the measured ones, and within 25% four times in five, though small ones can be far off."}, "notes": ["The gradients are for atoms at rest. Vzz is the tensor's principal value of largest size. A coupling is the size of eQVzz/h, for the isotope's tabulated quadrupole moment Q (Stone, IAEA, INDC(NDS)-0833, 2021, and for Bi arXiv:2503.19488). The gradients are calculated with harder PAW data than usual, which can change the gradients at elements other than Bi by about a tenth.", "Spin–orbit coupling is left out, which can move the gradients at and beside Bi and Sb. In our tests it moved some heavy elements' by next to nothing, and Bi's in Bi₂Se₃ by over half."], "caution": "Some of these results are doubtful; see the notes after them.", "structure": {"cell": {"a": 8.752, "c": 8.793}, "sites": [["Zr", "16e", 0.0778, 0.1765, 0.2892], ["Bi", "8d", 0.3805, 0.25, 0.125], ["Sb", "4a", 0, 0, 0]], "relaxed_in": "r²SCAN", "starting_structure": "a calculated one from the Alexandria database"}, "values": {"sites": {"Zr": {"Vzz_1e21_V_per_m2": 3.5, "asymmetry": 0.81, "isotope": "91Zr", "quadrupole_coupling_size_MHz": 14.9, "highest_NQR_line_MHz": 4.06}, "Bi": {"Vzz_1e21_V_per_m2": 9.65, "asymmetry": 0.88, "Vzz_axis": "at right angles to c", "isotope": "209Bi", "quadrupole_coupling_size_MHz": 98.5, "highest_NQR_line_MHz": 15.3}, "Sb": {"Vzz_1e21_V_per_m2": 5.69, "asymmetry": 0.0, "isotope": "121Sb", "quadrupole_coupling_size_MHz": 74.7, "highest_NQR_line_MHz": 22.4}}}, "ground_state": {"method": "r²SCAN", "program": "dft", "energy_above_hull_meV_per_atom": 50, "magnetic_order": "none"}, "notes_on_the_results": {"notes": ["By Löwdin's projections, Bi's p orbital along the axis of Vzz holds 1.22 electrons, and the two across it 1.25 each on average. These counts move charge from anions to cations, so they compare only between sites with like neighbours, and to about 0.03 electron. In our tests an imbalance of under 0.2 electron followed the gradient poorly.", "At Zr and Sb, a coarser mesh of k-points may change the gradient by up to a quarter, or by 0.04 × 10²¹ V/m² where it is small.", "Where the asymmetry is near 1, Vzz's sign and axis say little."]}, "run_times": {"this_property": ["r²SCAN single point with electric field gradients (14 atoms, 576 k-points, 800 eV cutoff): 1.7 min on 16 vCPUs (Intel Xeon).", "r²SCAN single point with electric field gradients (14 atoms, 256 k-points, 800 eV cutoff): 3.9 min on 4 vCPUs (Intel Xeon).", "r²SCAN single point (14 atoms, 256 k-points): 2.0 min on 4 vCPUs (Intel Xeon).", "Together these used 51 vCPU-minutes."]}}